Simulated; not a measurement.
{"formula": "C3H4BrCdN3S", "space_group": "P2_1/c", "property": "band gap", "method": {"name": "HSE06, without phonons or spin–orbit coupling, but for the values that name the coupling", "program": "dft", "known_error": "In our tests on crystals other than halides to which it gave 4 to 6 eV, HSE06 missed 14 measured band gaps by 0.4 eV on average, nearly always too narrow, and 28 edges of absorption by as much, either way."}, "notes": ["HSE06's band edges were sought on its k-mesh, at points where the ground state's bands lie at or near their edges, and where its own levels pointed to a narrower gap. So a place that symmetry doesn't fix is usually taken from those bands, and is only rough.", "Coordinates of k are in the reciprocal axes of the conventional cell.", "The remaining notes are on the crystal's structure and ground state.", "Another structure of this formula may hold other molecules, as an isomer does, and then isn't a form of the same compound."], "values": {"band_gap_eV": 4.5, "gap_type": "direct", "valence_top_at": "near k = (0, 0.08, 0)", "conduction_bottom_at": "near k = (0, 0.08, 0)", "least_direct_gap_eV": 4.5, "band_gap_with_spin_orbit_eV": 4.5}, "structure": {"cell": {"a": 11.546, "b": 6.899, "c": 9.78, "beta": 115.22}, "sites": [["Cd", "4e", 0.1191, 0.2422, 0.0263], ["C", "4e", 0.1489, 0.6736, 0.7095], ["C", "4e", 0.286, 0.5954, 0.2426], ["C", "4e", 0.3707, 0.6218, 0.9167], ["N", "4e", 0.0917, 0.6874, 0.1098], ["N", "4e", 0.1781, 0.5424, 0.1311], ["N", "4e", 0.2725, 0.7287, 0.7949], ["H", "4e", 0.3333, 0.4788, 0.9227], ["H", "4e", 0.3736, 0.5125, 0.2871], ["H", "4e", 0.3966, 0.6998, 1.0228], ["H", "4e", 0.4538, 0.6087, 0.8923], ["S", "4e", 0.0694, 0.032, 0.2209], ["Br", "4e", 0.3444, 0.1151, 0.0766]], "relaxed_in": "r²SCAN+rVV10", "starting_structure": "a measured one from the Crystallography Open Database"}, "ground_state": {"method": "r²SCAN+rVV10", "program": "dft", "energy_above_hull_meV_per_atom": 236, "band_gap_eV": 3.77, "magnetic_order": "none"}, "notes_on_the_results": {"notes": ["The valence bands are as high at a point near k = (0.33, 0.09, 0), to within 0.01 eV.", "Spin–orbit coupling doesn't change the gap in r²SCAN on this structure, and so is taken not to change HSE06's.", "The remaining notes are on the crystal's structure and ground state.", "Its volume ends 6% smaller than in the measured structure from which it began. The calculation leaves out thermal and zero-point expansion.", "Another structure of this formula, in space group Pbcn, lies 6 meV per atom below the crystal."]}, "run_times": {"this_property": ["HSE06 single point with band energies (52 atoms, 12 k-points, bands at 8 k-points): 36 s on 32 vCPUs (AMD EPYC).", "r²SCAN single point, 2 runs (52 atoms): 10 s (18 k-points) and 21 s (72 k-points) on 16 vCPUs (AMD EPYC).", "r²SCAN single point with band energies, 3 runs (52 atoms, 18 k-points): from 14 s (bands at 20 k-points) to 28 s (bands at 60 k-points) on 16 vCPUs (AMD EPYC), summing to 56 s.", "r²SCAN+SOC single point with band energies (52 atoms, 18 k-points, with a search for the band edges over many further k-points): 35 s on 16 vCPUs (AMD EPYC).", "Together these used 52 vCPU-minutes.", "Of these, the runs added for a study of the band edges with spin–orbit coupling (methods run: r²SCAN, r²SCAN+SOC) used 33 vCPU-minutes.", "A calculation may also rest on runs that weren't added for it."]}}